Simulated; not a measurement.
{"formula": "LiMgAuSn", "space_group": "F-43m", "property": "Seebeck coefficient against doping and temperature", "of": {"carriers": "electrons"}, "method": {"name": "Boltzmann equation at a constant relaxation time, on HSE06's bands with spin–orbit coupling, as our own script fitted them to its levels and r²SCAN's", "program": "The DFT code and BoltzTraP2 26.3.1", "known_error": "In our tests on five undoped semimetals at 300 K, it had the wrong sign in two, and missed the measured coefficients by 8 to 79 μV/K, while it gave another, Fe₂VAl, a false gap of about 1 eV. In later tests with the DFT code on ScAs and WSi₂, whose bands overlap by over 1 eV, it had the right signs, and missed their small coefficients by up to 7 μV/K. Our only test on a doped crystal whose bands overlap by over 0.1 eV in r²SCAN was Cu₃SbSe₄, which is really a semiconductor, and there it missed measured coefficients by up to 370 μV/K."}, "notes": ["Each mass is that of one parabolic band with as many electrons and the same conductivity or Seebeck coefficient. Those are of the electrons alone, and count the undoped crystal's own among them.", "While one sign of carrier conducts, the coefficient depends on how the relaxation time changes with energy, and not on its length. The second set of values has scattering in proportion to the density of states, which in doped crystals missed measurements by more, nearly always falling short, and sometimes had the wrong sign. Among undoped semimetals it had the measured sign in CoSi, NbP, NbAs, TaAs and ScAs, but on r²SCAN's bands not in Fe₂VAl.", "Doping only moves the Fermi level in the static crystal's bands, which is crude at 10²¹ per cm³. Phonon drag and polarons are left out, and whether the crystal can be so doped or so heated isn't calculated."], "caution": "Some of these results are doubtful; see the notes after them.", "structure": {"cell": {"a": 6.626}, "sites": [["Li", "4a", 0, 0, 0], ["Mg", "4c", 0.25, 0.25, 0.25], ["Au", "4b", 0.5, 0.5, 0.5], ["Sn", "4d", 0.75, 0.75, 0.75]], "relaxed_in": "r²SCAN", "starting_structure": "a calculated one from the Materials Project"}, "values": {"net_doping_per_cm3": [1e+18, 1e+19, 1e+20, 1e+21], "seebeck_coefficient_microvolt_per_K": {"300 K": [0, 0, 0, -1], "600 K": [-1, -1, -1, -3], "900 K": [-1, -1, -2, -6]}, "seebeck_coefficient_with_scattering_by_density_of_states_microvolt_per_K": {"300 K": [4, 4, 5, 8], "600 K": [9, 9, 9, 14], "900 K": [15, 15, 15, 19]}, "conductivity_over_relaxation_time_1e18_per_ohm_m_s": {"300 K": [300, 300, 300, 300], "600 K": [300, 300, 300, 300], "900 K": [300, 300, 300, 300]}, "undoped_seebeck_coefficient_microvolt_per_K": {"300 K": 0, "600 K": -1, "900 K": -1}, "undoped_seebeck_coefficient_with_scattering_by_density_of_states_microvolt_per_K": {"300 K": 4, "600 K": 9, "900 K": 15}, "undoped_conductivity_over_relaxation_time_1e18_per_ohm_m_s": {"300 K": 300, "600 K": 300, "900 K": 300}, "undoped_carriers_of_each_sign_per_cm3": {"300 K": 1.1e+21, "600 K": 1.1e+21, "900 K": 1.2e+21}, "fermi_level_above_the_conduction_band_bottom_eV": {"300 K": [0.47, 0.47, 0.49, 0.62], "600 K": [0.47, 0.47, 0.49, 0.61], "900 K": [0.47, 0.47, 0.48, 0.6]}, "conductivity_mass_in_electron_masses": {"300 K": [0.34, 0.34, 0.35, 0.38], "600 K": [0.35, 0.35, 0.35, 0.38], "900 K": [0.36, 0.36, 0.36, 0.39]}, "seebeck_mass_in_electron_masses": {"300 K": [0.78, 0.78, 0.78, 0.81], "600 K": [0.8, 0.8, 0.8, 0.87], "900 K": [0.84, 0.84, 0.84, 0.96]}, "highest_power_factor_over_relaxation_time_1e10_W_per_m_K2_s": {"300 K": 0.024, "600 K": 0.22, "900 K": 1.0}, "doping_at_that_power_factor_per_cm3": {"300 K": 1e+21, "600 K": 1e+21, "900 K": 1e+21}, "seebeck_coefficient_at_that_power_factor_microvolt_per_K": {"300 K": -1, "600 K": -3, "900 K": -6}, "overlap_of_these_bands_eV": 1.54}, "ground_state": {"method": "r²SCAN", "program": "dft", "energy_above_hull_meV_per_atom": 72, "magnetic_order": "none"}, "notes_on_the_results": {"notes": ["The bands are r²SCAN's, corrected by a fit to HSE06's own levels at 75 k-points. Near the edges the fit misses a point that is left out of it by about 2 meV, on average.", "The bands have an overlap of 1.54 eV, against an overlap of 1.34 eV in r²SCAN with spin–orbit coupling. A narrow gap or an overlap can change much with the method, and these results with it.", "Within 0.3 eV of their bottom, the conduction bands have minima at X (3 valleys). Valleys with a barrier of under 15 meV between them count as one.", "BoltzTraP2 interpolated the bands from 636 k-points that symmetry leaves distinct, and misses further points in and around the overlap by about 5 meV.", "If the real crystal has a gap, even HSE06 may leave it too narrow or closed, since the structure was relaxed without one, which can move the bonds that set it.", "The undoped crystal's own electrons and holes change the coefficient by 10 μV/K or more up to 10²¹ per cm³ at 300 K, up to 10²¹ at 600 K and up to 10²¹ at 900 K, and the second set's often at heavier doping and lower temperature too. Those values hang on the overlap, and on giving electrons and holes the same relaxation time.", "The undoped values hang on the overlap, and the coefficient above all on the assumption that electrons and holes have the same relaxation time. At 600 and 900 K the two sets disagree even in its sign, so the bands alone don't settle it.", "The highest power factor is sought among the dopings of 10¹⁷ to 10²¹ per cm³ that give the coefficient the carriers' own sign, and leave the Fermi level within 0.5 eV of the overlap. At 300, 600 and 900 K it is still rising at one of those limits. At 300, 600 and 900 K its coefficient is under 100 μV/K in size, so the carriers' own conduction of heat would leave a poor thermoelectric."]}, "run_times": {"this_property": ["r²SCAN+SOC single point with band energies, 4 runs (4 atoms, 9×9×9 k-mesh): from 13 s (bands at 4 k-points) to 22 s (bands at 29 k-points) on 4 vCPUs (Intel Xeon), summing to 68 s.", "r²SCAN+SOC single point with band energies, 3 runs (4 atoms, 9×9×9 k-mesh): from 11 s (bands at 148 k-points) to 14 s (bands at 248 k-points) on 16 vCPUs (AMD EPYC), summing to 38 s.", "Gaussian-process model of a hybrid's correction to the bands, 4 runs: 1 to 2 s each on 4 vCPUs (AMD EPYC), summing to 7 s.", "HSE06+SOC single point with band energies, 3 runs (4 atoms, 5×5×5 k-mesh, light settings): from 44 s to 49 s (both of those: bands at 20 k-points) on 16 vCPUs, summing to 2.3 min.", "BoltzTraP2, band interpolation and Boltzmann transport (4 atoms, 14 bands, 636 irreducible k-points): 31 s on 4 vCPUs (AMD EPYC).", "BoltzTraP2, band interpolation and search for valleys (4 atoms, 14 bands, 636 irreducible k-points): 25 s on 4 vCPUs (Intel Xeon).", "Together these used 56 vCPU-minutes."]}}